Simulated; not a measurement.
{"formula": "CaZnOS", "space_group": "P6_3mc", "property": "relaxed structure and ground state", "method": {"name": "r²SCAN", "program": "dft", "in_general": "The crystal is relaxed with density functional theory in a plane-wave PAW code, using r²SCAN, a meta-GGA functional, with spin. DFT starts from a learned potential's guess (PET-MAD or PET-OMat) where that lies near the starting structure, and from the starting structure too where the guess goes far. A few collinear magnetic orders are tried wherever a moment survives, and the relaxation keeps the starting symmetry unless such an order lowers it. All this is at 0 K, for perfectly ordered crystals, without zero-point energy, spin–orbit coupling, a Hubbard U or long-range dispersion forces."}, "values": {"volume_Å3_per_atom": 17.26, "density_g_per_cm3": 3.69, "formation_energy_eV_per_atom": -2.095, "cohesive_energy_eV_per_atom": 4.43, "band_gap_eV": 3.39, "least_direct_gap_eV": 3.39, "magnetic_order": "none"}, "structure": {"cell": {"a": 3.75, "c": 11.333}, "sites": [["Ca", "2b", "1/3", "2/3", 0], ["Zn", "2a", 0, 0, 0.229], ["O", "2a", 0, 0, 0.0616], ["S", "2b", "1/3", "2/3", 0.3107]], "relaxed_in": "r²SCAN", "starting_structure": "a calculated one from the Materials Project", "before_relaxation": {"space_group": "P6_3mc", "cell": {"a": 3.779, "c": 11.515}, "sites": [["Ca", "2b", "1/3", "2/3", 0], ["Zn", "2a", 0, 0, 0.2287], ["O", "2a", 0, 0, 0.0609], ["S", "2b", "1/3", "2/3", 0.3107]]}}, "notes_on_the_results": {"notes": ["Relaxed CaZnOS: space group P6_3mc, 8 atoms in the primitive cell, 17.26 Å³ per atom, 3.69 g/cm³", "Neighbours: Ca has 3 O at 2.28 Å and 3 S at 3.05 Å [CaO₃S₃ octahedron, angles 76 to 111°; 1 more S at 3.52 Å]. Zn has 1 O at 1.90 Å and 3 S at 2.35 Å [ZnOS₃ tetrahedron, angles 106 to 113°]. O has 1 Zn at 1.90 Å and 3 Ca at 2.28 Å. S has 3 Zn at 2.35 Å and 3 Ca at 3.05 Å. The shortest Ca–Zn distance is 3.38 Å, Ca–Ca 3.75 Å and Zn–Zn 3.75 Å.", "Formation energy: −2.095 eV per atom, from fcc Ca (space group Fm-3m), hcp Zn (space group P6_3/mmc), O₂ molecules and orthorhombic S₈ (space group Fddd).", "Magnetism: no moments survive from a start with parallel spins.", "Band gap (r²SCAN): 3.39 eV, direct, at Γ."]}, "run_times": {"this_calculation": ["r²SCAN single point, 2 runs (8 atoms): 8 s (72 k-points, spin-polarised) and 9 s (400 k-points) on 4 vCPUs (AMD EPYC).", "r²SCAN relaxation (8 atoms, 72 k-points, 5 steps): 8 s on 4 vCPUs (AMD EPYC).", "r²SCAN single point with band energies, 2 runs (8 atoms, 72 k-points): 6 s (bands at 3 k-points) and 11 s (bands at 63 k-points) on 4 vCPUs (AMD EPYC).", "Together these used 2.8 vCPU-minutes."]}}